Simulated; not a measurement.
{"formula": "CsNi2F6", "space_group": "Fd-3m", "property": "surface energy and work function", "of": {"face": "(1 1 0)", "terminations": ["2 F, with Ni at 0.41 Å beneath it as cut", "CsNiF2, with 2 F at 1.38 Å beneath it as cut"]}, "method": {"name": "r²SCAN on a slab", "program": "dft", "known_error": "In our r²SCAN tests on four faces of Fe and Ni, work functions were 0.25 to 1.0 eV too low, and Fe's mean surface energy matched measurement; other magnets' are untested."}, "notes": ["The slab was started in the crystal's magnetic order, and no other was tried at the face.", "The surface stress is rough: in our test on one face of a metal, it went from 0.8 to 1.9 N/m with the mesh and the thickness.", "The moments are sizes, for each element's outermost atoms, however deep those lie. Each is within a sphere whose radius is about 0.4 of its atom's shortest bond, so a change in that bond at the face changes the value by that alone.", "The cut breaks 22.1 Cs–F (3.10 to 3.62 Å) and 8.3 Ni–F (1.92 Å) bonds per nm², for the two new faces together.", "The slab's two sides differ, so its energy and stress are their means, and any pair of numbers is in the order of the terminations.", "The slab's atoms weren't shaken in DFT, so any distortion that orders the orbitals at the face may have been missed. In our tests with a U on six faces whose ions have a choice of orbitals, shaking lowered two surface energies, by 12 and 23%.", "The slab is bare and stoichiometric. A learned potential (PET-OMat) chose its cut and starting positions, from which r²SCAN relaxed it, with its middle held. A reconstruction may have been missed, and no other thickness was tried.", "The remaining notes are on the crystal's structure and ground state.", "Without a U, r²SCAN can turn an insulating oxide or halide with moments into a metal.", "r²SCAN can give a metal moments that are too large, or that the real one lacks, and can choose the wrong order."], "caution": "Some of these results are doubtful; see the notes after them.", "values": {"mean_surface_energy_J_per_m2": 0.72, "work_function_eV": [8.03, 4.95], "mean_tensile_surface_stress_averaged_over_directions_N_per_m": 0.3, "outer_atoms_move_out_from_slab_middle_A": [{"F": 0.07}, {"Cs": -0.31, "Ni": 0.0, "F": {"least": 0.04, "greatest": 0.53}}], "moment_within_spheres_of_topmost_atoms_μB": [{"Ni": 0.85}, {"Ni": 1.63}], "their_moment_within_spheres_in_the_crystal_μB": [{"Ni": 1.34}, {"Ni": 1.35}]}, "structure": {"origin_choice": 2, "cell": {"a": 10.114}, "sites": [["Cs", "8a", 0.125, 0.125, 0.125], ["Ni", "16d", 0.5, 0.5, 0.5], ["F", "48f", 0.4319, 0.125, 0.125]], "relaxed_in": "r²SCAN", "starting_structure": "a calculated one from the Materials Project", "slab": {"atoms": 54, "thickness_A": 10.7, "surface_cell": {"a": 7.15, "b": 10.12, "gamma": 90.0}}}, "ground_state": {"method": "r²SCAN", "program": "dft", "energy_above_hull_meV_per_atom": 0, "magnetic_order": "ferromagnetic"}, "notes_on_the_results": {"notes": ["In r²SCAN+U (U = 2.4 eV on Ni) the crystal is a metal. Here it's relaxed and cut without the U, which our slabs keep only for closed shells, or for magnets with a clear gap. The slab's d or f electrons may still have settled in other orbitals than the crystal's, which isn't checked directly.", "Another cut of this face gives 0.75 J/m², as the mean of its two sides.", "The remaining notes are on the crystal's structure and ground state.", "The crystal's relaxation began in space group Imma with 18 atoms in the primitive cell, and ended within 0.03 Å of the higher symmetry of space group Fd-3m."]}, "run_times": {"this_property": ["The learned potential PET-OMat, first guess at the structure, which DFT may not use (18 atoms): 11 s on 4 vCPUs (AMD EPYC).", "The learned potential PET-OMat, screening and relaxations of candidate slabs, 3 runs (at most 96 atoms): from 84 s (1 face) to 3.6 min (7 faces) on 16 vCPUs (AMD EPYC), summing to 6.6 min.", "r²SCAN relaxation in a fixed cell, 5 runs (spin-polarised, cell with vacuum): from 1.9 min (36 atoms, 36 k-points, 6 steps) to 4.2 min (54 atoms, 24 k-points, 7 steps) on 16 vCPUs (AMD EPYC), summing to 16 min.", "r²SCAN single point, 8 runs (spin-polarised): from 98 s (18 atoms, 768 k-points) to 5.0 min (54 atoms, 48 k-points, cell with vacuum) on 16 vCPUs (AMD EPYC), summing to 23 min.", "Together these used 12 vCPU-hours.", "These runs were for 5 cuts of its faces together."]}}